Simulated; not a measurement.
{"formula": "CuPtTe4", "space_group": "P2/m", "property": "orbital make-up of the electronic states", "method": {"name": "r²SCAN+rVV10, with Löwdin's projections of the states", "program": "our DFT code", "known_error": "In our tests on 61 crystals, our DFT code and VASP agreed within 0.05 eV on a centre and 1 point on a share nine times in ten, but another choice of orbitals often changes a share by 10 to 60% of itself, and typically moves a centre by 0.1 eV, or by 0.3 for an early metal's d and 0.7 for a metal's p."}, "notes": ["Our DFT code projects the states on free atoms' orbitals, made orthogonal by Löwdin's method, and our own script averages over energy, so counts and shares are approximate.", "A shell's centre is the mean energy of the middle 80% of its filled states, over all its element's atoms, and its marks are the means around their 10% and 90% points. Its count includes its share of the bonds, so a formally empty shell has one too.", "Energies are from the Fermi level, and states are counted down to −12 eV, or −17 for Te 5s and Te 5p. A shell may have gaps between its marks, so its centre is a mean and needn't be a level. Weight in a distant band can pull a mark far out, and the centre too.", "Densities of states are of both spins, and are converged to about 5%, except beside narrow peaks and in dips. Those at the Fermi level are averaged over about 0.1 eV, so beside a steep edge they take in its tail.", "The rest of the states lies in shells that aren't named, such as most elements' outer s, or in no orbital, as between the atoms. Most metals' empty p shells aren't projected on, so their neighbours' counts and shares take in part of that weight.", "These states are calculated without spin–orbit coupling, which would split Pt 5d and Te 5p."], "structure": {"cell": {"a": 5.216, "b": 3.997, "c": 6.984, "beta": 89.9}, "sites": [["Cu", "1a", 0, 0, 0], ["Pt", "1f", 0, 0.5, 0.5], ["Te", "2m", 0.2816, 0, 0.6528], ["Te", "2n", 0.2491, 0.5, 0.1643]], "relaxed_in": "r²SCAN+rVV10", "starting_structure": "a calculated one, made by putting other elements into a structure from the Materials Project or the Crystallography Open Database and relaxing it with the learned potential PET-OMat"}, "values": {"filled_shells": {"Cu 3d": {"electrons_per_atom": 9.7, "centre_eV": -3.33, "lower_mark_eV": -4.3, "upper_mark_eV": -2.3}, "Pt 5d": {"electrons_per_atom": 8.8, "centre_eV": -4.16, "lower_mark_eV": -5.8, "upper_mark_eV": -2.3}, "Te 5s": {"electrons_per_atom": 1.9, "centre_eV": -11.71, "lower_mark_eV": -13.1, "upper_mark_eV": -6.6}, "Te 5p": {"electrons_per_atom": 4.2, "centre_eV": -3.55, "lower_mark_eV": -6.3, "upper_mark_eV": -0.8}}, "states_at_the_fermi_level_per_eV_per_atom": 0.49, "mean_states_per_eV_per_atom_in_ranges_from_the_fermi_level": {"−1.5 to 0 eV": 0.48, "−0.3 to 0 eV": 0.51, "0 to 0.3 eV": 0.52, "0 to 1.5 eV": 0.46}, "shares_at_the_fermi_level_percent": {"Te 5p": 73, "Cu 3d": 9, "Pt 5d": 9, "Te 5s": 3, "the rest": 6}, "states_at_the_fermi_level_per_eV_per_atom_of_its_element": {"Cu 3d": 0.26, "Pt 5d": 0.25, "Te 5s": 0.023, "Te 5p": 0.54}}, "ground_state": {"method": "r²SCAN+rVV10", "program": "our DFT code", "energy_above_hull_meV_per_atom": 20, "magnetic_order": "none"}, "notes_on_the_results": {"notes": ["Within 1.5 eV of the Fermi level the density of states, per eV and atom and averaged over about 0.1 eV, is highest (0.62) at the lower end of that range. Within 1.5 eV of the Fermi level it is lowest (0.32) at −0.55 eV."]}, "run_times": {"this_property": ["Our DFT code, r²SCAN+rVV10 single point with density of states (6 atoms, 315 k-points, 2,210-point k-mesh for the density of states): 32 s on 16 vCPUs (AMD EPYC)."]}}